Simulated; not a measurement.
{"formula": "NaVO2F2", "space_group": "P2_1", "property": "Pockels effect", "method": {"name": "r²SCAN perturbation theory for χ⁽²⁾, the Raman tensors, the Born charges and the vibrations at Γ, in a clamped cell at 0 K and at low optical frequency", "program": "The DFT code, with our own scripts for combining those by Veithen, Gonze and Ghosez's formula", "known_error": "In our tests on ten bulk crystals with gaps over 1.5 eV in r²SCAN, a main entry was typically 16% from the measured one and 0.6 to 1.3 times it, but three or four times off against films of AlN and GaN, and other entries were rougher."}, "notes": ["r is in Voigt's notation, with x along a, y along b and z normal to both. Symmetry gives the entries that aren't listed, and all change sign in the inverted crystal.", "Each largest value is over all polarisations of the light and directions of the field. The field's sense, which isn't given, is the one that makes r positive, and its parts' signs follow that.", "A field E changes the refractive index n by −n³rE/2.", "The electrons' and the ions' parts are given for the six largest entries only.", "The remaining notes are on the crystal's structure and ground state.", "In a chromate or an alkali metal's vanadate, the gap in r²SCAN can be too wide, as four were by 15 to 23% in our tests."], "structure": {"cell": {"a": 6.38, "b": 3.532, "c": 7.151, "beta": 109.55}, "sites": [["Na", "2a", 0.1294, 0, 0.2143], ["V", "2a", 0.3638, 0.0394, 0.7854], ["O", "2a", 0.2162, 0.0427, 0.5582], ["O", "2a", 0.4065, 0.5116, 0.8598], ["F", "2a", 0.1237, 0.9988, 0.8873], ["F", "2a", 0.3587, 0.4985, 0.2423]], "relaxed_in": "r²SCAN", "starting_structure": "a measured one from the Crystallography Open Database"}, "values": {"largest_r_pm_per_V": 63.8, "largest_n3r_pm_per_V": 577, "largest_n3r_over_the_permittivity_along_the_field_pm_per_V": 29.1, "of_the_largest_r": {"light_polarised": "along b", "field": "along b", "electrons_part_pm_per_V": 7.88, "ions_part_pm_per_V": 56.0, "clamped_permittivity_along_the_field": 23.4, "vibrations_that_give_most": [{"frequency_cm-1": 130, "part_pm_per_V": 17.1, "kinetic_energy": "35% on Na, 25% on O, 21% on F and 19% on V"}, {"frequency_cm-1": 583, "part_pm_per_V": 12.7, "kinetic_energy": "77% on O and 12% on V"}]}, "of_the_largest_n3r_over_the_permittivity": {"light_polarised": "along b", "field": "at θ = 34° from z and φ = −86° from x", "refractive_index": 2.083, "r_pm_per_V": 35.4, "electrons_part_pm_per_V": 4.37, "ions_part_pm_per_V": 31.0, "clamped_permittivity_along_the_field": 11.0, "vibrations_that_give_most": [{"frequency_cm-1": 130, "part_pm_per_V": 9.51, "kinetic_energy": "35% on Na, 25% on O, 21% on F and 19% on V"}, {"frequency_cm-1": 583, "part_pm_per_V": 7.07, "kinetic_energy": "77% on O and 12% on V"}]}, "r_pm_per_V": {"r22": 63.8, "r12": 5.5, "r61": 1.7, "r52": -1.68, "r32": 1.24, "r43": -1.23, "r63": -0.71, "r41": -0.38}, "electrons_parts_pm_per_V": {"r22": 7.88, "r12": 0.62, "r61": 0.35, "r52": -0.21, "r32": -0.49, "r43": -0.32}, "ions_parts_pm_per_V": {"r22": 56.0, "r12": 4.88, "r61": 1.35, "r52": -1.47, "r32": 1.73, "r43": -0.91}, "refractive_indices_for_light_polarised": {"at θ = 73° from z and φ = 180° from x": 1.559, "at θ = 17° from z and φ = 0° from x": 1.671, "along b": 2.083}}, "ground_state": {"method": "r²SCAN", "program": "dft", "energy_above_hull_meV_per_atom": 0, "magnetic_order": "none"}, "notes_on_the_results": {"notes": ["The electrons' response keeps r²SCAN's own gap, which is about 2.7 eV on its k-mesh, though a mesh can miss the band edges. The cell is clamped, as above its acoustic resonances, so the part that a piezoelectric strain adds is left out.", "The product n³r is largest for about the same light and field as r."]}, "run_times": {"this_property": ["r²SCAN DFPT Raman tensors and χ⁽²⁾ with their ground state (12 atoms, 45 k-points, 72-point k-mesh for the density and further k-points of its own for the field's response): 29 s on 16 vCPUs (AMD EPYC).", "r²SCAN DFPT Γ-point phonons, permittivity and Born charges with their ground state (12 atoms, 60 k-points, further k-points of its own for the field's response): 30 s on 16 vCPUs (AMD EPYC).", "Together these used 16 vCPU-minutes."]}}